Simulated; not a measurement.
{"property": "adsorption energy", "adsorbate": "CF2", "adsorbate_name": "difluorocarbene", "adsorbate_formula": "CF2", "surface": "Ir(111), with a quarter layer of O in fcc hollows (2×2)", "series": ["Adsorption of CFx on Ir(111), with a quarter layer of O in fcc hollows (2×2), changing the number of F", "Adsorption of CF2 on metals with adsorbed O, changing the metal, with its usual cover of O"], "definition": "The energy of the slab with one adsorbate, less those of the relaxed clean slab and the free adsorbate, so that a negative one means binding. It has no zero-point, thermal or spin–orbit term.", "method": "Plane-wave PAW DFT, with a dipole correction and Gaussian smearing of 0.2 eV, extrapolated to none. r²SCAN+rVV10 relaxed the slabs at a cutoff of 570 eV with a shifted 2×2 mesh, and their energies are single points with a shifted 3×3 mesh. rev-vdW-DF2 and vdW-DF2 each relaxed the lowest structure and its references again, with no search of its own (so a looser form may be lower in it) and with the slab scaled to its own lattice, at 510 eV (570 for vdW-DF2). The free adsorbate is in a box, at Γ with 0.01 eV of smearing. The DFT code's cutoffs are the middle of a smooth edge, and its single points have its search for lower electronic states. The slab's runs have no spin.", "slab": "The slab was cut from the bulk crystal, with 4 atomic layers. The lowest 2 are held at the bulk's places. Its cell has 64 Ir and 4 O, and one adsorbate on one side, which is 0.98 per nm².", "search": "The learned potential PET-MAD with D3 and another learned potential proposed poses from 208 starts and 24 further moves. DFT took a few steps in 13 trials, and went on to relax 5. The search was for the whole molecule, and didn't look for its reactions, whose products may lie much lower. Starts were put in contact, so a barrier may lie between the gas and a structure here.", "known_errors": "This sort of face wasn't checked against measurements. On others r²SCAN+rVV10 mostly bound small adsorbates too strongly, with mean errors of 23% for atoms, radicals and CO on bare metals, 31% for other molecules there and 41% on bare conducting compounds. Against the RPA on its own structures, on Cu, Ru, Mo and TiN, r²SCAN+rVV10 bound molecules more strongly by 0.42 eV on average (44%, in 38 cases), and atoms and radicals by 0.45 eV (12%, in 17). rev-vdW-DF2 did so by 21% and 13%. In 70 random cases, two searches that were at least as thorough as this one differed by over 0.05 eV in five (by up to 1.2 eV, or about 50%), and in a sixth only one of them found a minimum with the molecule whole. So a lower structure is missed in a few per cent or more. In 25 cases, 1.3 to 2 times the area moved the energy by 0.02 eV on average (1%), and 0.19 at most. On ten metallic faces two more held layers moved CO's and O's energies by 0.06 eV on average (2%), and by 0.13 at most. ", "adsorption_energy_eV": {"r²SCAN+rVV10": -3.03, "rev-vdW-DF2": -2.72, "vdW-DF2": -2.22}, "agreement": "The 3 functionals agree on the sign. They span 0.81 eV, or 27% of r²SCAN+rVV10's value.", "lower_product_from_another_start": {"about": "So in r²SCAN+rVV10 the whole adsorbate is at best metastable. The barrier to this wasn't calculated and may be high, and other products may lie lower.", "binding": "It is split into CF (bonded to the surface's Ir and O) and F (bonded to the surface's Ir). Within the adsorbate 1 C–F bond opened. Within the slab 2 Ir–O bonds opened.", "energy_from_the_same_zero_eV": {"r²SCAN+rVV10": -3.62, "rev-vdW-DF2": -3.32, "vdW-DF2": -2.88}}, "in_r²SCAN+rVV10": {"geometry": {"about": "A bond here is a distance within 0.4 Å of the sum of two covalent radii, or 0.3 Å with H.", "binding": "Its C is bonded to 1 Ir of the surface.", "bonds_to_the_surface": {"adsorbate C (which had bonds to 2 F) to surface Ir": {"ang": [1.87], "bond_index_ICOBI": [1.07]}}, "height_of_its_lowest_C_over_the_outermost_O_ang": 0.85, "its_most_changed_bonds_free_and_adsorbed_ang": {"C–F": [[1.305, 1.307], [1.305, 1.306]]}, "angles_free_and_adsorbed_deg": {"at its bonded C": [[104.5], [106.5]]}, "largest_move_in_the_slab_but_for_H_ang": {"Ir": 0.25}, "shortest_distance_to_its_periodic_images_ang": 8.75}, "parts_of_the_energy_eV": {"straining_the_slab": 0.33, "straining_the_adsorbate": 0.01, "joining_the_two_in_those_shapes": -3.37}, "rVV10's_term_within_the_whole_eV": -0.25, "bader_charges_e": {"net_on_the_adsorbate's_atoms": -0.03, "at_its_closest_bonds_before_and_after": {"adsorbate C (which had bonds to 2 F)": [1.37, 1.3], "surface Ir": [-0.06, 0.13]}}, "dipole_of_the_free_adsorbate_debye": 0.68, "work_function_clean_and_covered_eV": [5.76, 5.55], "d_band_centre_of_the_clean_site_from_the_fermi_level_eV": {"Ir": -2.27}, "vibrations": {"about": "Harmonic and unscaled. The slab is fixed. Modes against the surface are rough, and those under 100 cm⁻¹ aren't listed.", "free_per_cm": [1214, 1086, 669], "adsorbed_per_cm": [1228, 1168, 700, 591, 334, 319], "change_of_zero_point_energy_on_adsorption_eV": 0.1}, "other_relaxed_structures": [{"binding": "Its C is bonded to 1 Ir and 1 O of the surface. Within the slab 3 Ir–O bonds opened and 1 Ir–O bond formed.", "closest_bonds": ["adsorbate C (which had bonds to 2 F) to surface O (which had bonds to 3 Ir), 1.33 Å", "adsorbate C (which had bonds to 2 F) to surface Ir (which had 1 O among its neighbours), 2.12 Å"], "energy_from_the_same_zero_eV": -2.99}], "structure": {"about": "In Å, from the slab's nearest atom, with z along the outward normal.", "cell_ang": [[10.844, 0.0, 0.0], [-5.422, 9.391, 0.0], [0.0, 0.0, 25.0]], "adsorbate": ["C -0.01 -0.03 1.87", "F -1.06 -0.11 2.64", "F 1.03 0.01 2.66"], "nearest_atoms_of_the_slab": ["Ir 0.00 0.00 0.00", "O 2.73 1.59 1.01", "O -2.73 1.58 1.01", "O 0.00 -3.14 1.02", "Ir -2.73 -0.06 -0.19", "Ir 2.72 -0.05 -0.19", "Ir -1.42 -2.32 -0.19", "Ir 1.42 -2.32 -0.19", "Ir -1.30 2.40 -0.18", "Ir 1.30 2.39 -0.19"]}}, "as_the_other_functionals_relaxed_it": {"rev-vdW-DF2": {"lattice_longer_by_percent": 0.6, "bond_from_its_C_to_Ir_ang": 1.88}, "vdW-DF2": {"lattice_longer_by_percent": 4.0, "bond_from_its_C_to_Ir_ang": 1.9}}, "orbital_levels_from_the_vacuum_eV": {"about": "An empty level within 1.2 eV of the vacuum is left out.", "r²SCAN+rVV10": {"free_adsorbate": {"highest_filled": -7.59, "lowest_empty": -3.33}}}, "runs_below": "They are those on the slab with its adsorbate, and any that ran out of memory. The references' had like inputs, and are left out with their warnings. The first steps were stopped after six on purpose, which the DFT code can call a failure.", "run_times": ["relaxations with a learned potential, and not DFT (71 atoms): 17 s on one shared H100.", "search for poses with the learned potential PET-MAD-S 1.6.0 and D3 (71 atoms): 541 s on 16 vCPUs (Intel Xeon).", "r²SCAN+rVV10 first steps from several poses in the DFT code, 4 runs (71 atoms): 293 to 850 s each on 8 vCPUs (AMD EPYC, Intel Xeon).", "r²SCAN+rVV10 relaxation, 3 runs (71 atoms): 88 to 195 s each on 8 vCPUs (AMD EPYC, Intel Xeon).", "r²SCAN+rVV10 forces at displaced structures, for vibrations, in the DFT code (71 atoms): 2,336 s on 8 vCPUs (Intel Xeon).", "r²SCAN+rVV10 single point, 4 runs (71 atoms): 798 to 1,750 s each on 8 vCPUs (AMD EPYC, Intel Xeon).", "rev-vdW-DF2 relaxation, 2 runs (71 atoms): 94 to 201 s each on 8 vCPUs (AMD EPYC).", "rev-vdW-DF2 single point, 2 runs (71 atoms): 116 to 182 s each on 8 vCPUs (AMD EPYC, Intel Xeon).", "vdW-DF2 relaxation, 2 runs (71 atoms): 135 to 301 s each on 8 vCPUs (AMD EPYC).", "vdW-DF2 single point, 2 runs (71 atoms): 158 to 165 s each on 8 vCPUs (AMD EPYC)."]}